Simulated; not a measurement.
{"formula": "Hf2Pd2Ga3", "space_group": "C2/m", "property": "plasma frequency and Fermi velocity", "method": {"name": "r²SCAN", "program": "The DFT code and BoltzTraP2 26.3.1", "known_error": "In our tests on 28 metals, its plasma frequencies missed the measured ones by 13% in the median and were mostly too high, most of all in the magnets Fe and FeSn, at 1.7 and 2.6 times the measured."}, "notes": ["BoltzTraP2 interpolated the bands from 1326 irreducible k-points. The sums over the Fermi surface are at 300 K, without spin–orbit coupling. The plasma frequency is Drude's, unscreened. All electrons are taken to have one mean free path λ, which isn't calculated. Correlations that make electrons heavier are left out."], "values": {"plasma_frequency_eV": 3.45, "rms_fermi_velocity_1e5_m_per_s": 4.83, "resistivity_times_mean_free_path_1e-16_ohm_m2": 21.2, "lowest_plasma_frequency_eV": 2.67, "highest_plasma_frequency_eV": 4.01, "resistivity_times_mean_free_path_along_best_axis_1e-16_ohm_m2": 15.8, "resistivity_times_mean_free_path_along_worst_axis_1e-16_ohm_m2": 34.3}, "structure": {"cell": {"a": 9.738, "b": 3.926, "c": 6.694, "beta": 114.3}, "sites": [["Hf", "4i", 0.364, 0, 0.2306], ["Pd", "4i", 0.1142, 0, 0.4272], ["Ga", "2a", 0, 0, 0], ["Ga", "4i", 0.3418, 0, 0.7895]], "relaxed_in": "r²SCAN", "starting_structure": "a calculated one from the Alexandria database"}, "ground_state": {"method": "r²SCAN", "program": "dft", "energy_above_hull_meV_per_atom": 77, "magnetic_order": "none"}, "notes_on_the_results": {"notes": ["The plasma frequency is 4.01 eV along b, 3.54 at 19° from [101] and 2.67 at 4° from [10−1], with a root mean square of 3.45. On their own k-mesh, these sums have 0.33 states per eV and atom at the Fermi level.", "The resistivity times λ is 15.8 × 10⁻¹⁶ Ω m² along b, 20.6 at 16° from [101] and 34.3 at 6° from [10−1], with a harmonic mean of 21.2."]}, "run_times": {"this_property": ["r²SCAN single point with band energies, 5 runs (7 atoms, 400 k-points): from 10 s (bands at 186 k-points) to 16 s (bands at 1,326 k-points) on 16 vCPUs, summing to 61 s.", "BoltzTraP2, band interpolation and Boltzmann transport, 3 runs (7 atoms, 4 bands): from 3 s (186 irreducible k-points) to 9 s (1,326 irreducible k-points) on 4 vCPUs (AMD EPYC), summing to 16 s.", "Together these used 17 vCPU-minutes."]}}